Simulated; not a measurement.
{"material": "amorphous SiO₂/largely crystalline HfO₂ with an oxide layer of 50% Ca and 50% Nb, at 3.6×10¹⁴ cations/cm²", "family": "thinner and thicker dipole layers between amorphous silica and largely crystalline hafnia", "design": {"dopant": "Ca", "codopant": "Nb", "share": 50, "cations": 4}, "added_cations_1e14_per_cm2": {"Ca": 1.81, "Nb": 1.81}, "method": "Learned potentials made this structure. NEP89 quenched the two films, and PET-MAD relaxed them, and then, with every mass set to 25 u, melted the middle of the stack at 5000 K, held it at 3200 K for 4.5 ps, cooled it to 1400 K in 9 ps and then to 100 K, and relaxed it. r²SCAN at 500 eV (PAW, Γ point, dipole correction) then relaxed it for up to 12 steps, towards 0.12 eV/Å. Atoms tagged 0 stayed where the potentials put them, and those tagged 2 moved as one body. The undoped stacks' and crystalline oxides' values were calculated beforehand in the DFT code, with the same PAW files. A threshold shift is the vacuum step of a blank, which is the same stack with a layer of HfO₂, less this stack's. The blank's layer has as many cations as this one. What HSE06 adds to the blank is taken from a blank with eight. No cell was tested for whether bonds still join the silica to the hafnia.", "check_against_measurements": "At this dose the method failed its check. With La, Al and Y, mean shifts from the blank were 0.165 V off, where predicting no shift gives 0.166, though the three came out in the measured order. From the stack with no layer, which wasn't the check's zero, they were 0.05 V off. The measured values were interpolated or scaled from other doses, and the other elements and quantities are unchecked at this one. No measured shift was compared for Ca. No measured shift was compared for Nb.", "limits": "There is no silicon channel, gate metal or fixed charge, and the layer was put at the interface by hand. The potentials have no explicit long-range electrostatics. PET-MAD's energies favour large dipoles more than r²SCAN's do, so it probably exaggerates differences between layers. The slab's free faces can set its gap. The melt's height is fixed by an assumed volume for each oxide, which the added thickness mostly repeats.", "note": "This is one small glass. Its step scatters from glass to glass by 0.6 to 1.2 V, depending on the layer, so only the mean of many is a prediction. A state's shares are as the DFT code divides it among the atoms, and another division would give other shares.", "zero_of_the_shifts": "The blank only adds HfO₂ to HfO₂, which should shift nothing, yet its vacuum step lies 0.21 ± 0.05 V from that of the stack with no layer, for an unknown cause. So the zero of these shifts is unsure by about that much, and those from the blank were mostly more negative than the measured ones.", "threshold_shift_of_all_cells_V": {"mean": -0.224, "standard_error": 0.067, "cells": 128, "mean_from_the_stack_with_no_layer": -0.011}, "r2SCAN": {"vacuum_step_hafnia_less_silica_eV": -0.915, "slab_gap_eV": 3.619, "highest_filled_state_shares": {"O": 0.96, "Si": 0.0, "Hf": 0.03, "Nb": 0.01, "Ca": 0.0}, "lowest_empty_state_shares": {"O": 0.33, "Si": 0.01, "Hf": 0.07, "Nb": 0.58, "Ca": 0.01}, "threshold_shift_V": -0.656, "largest_force_left_eV_per_angstrom": 0.116, "dopants": {"Ca": {"effective_coordination_number": 5.56, "oxygen_bond_angstrom": 2.381, "share_of_its_oxygens_on_Si": 0.67, "share_of_its_oxygens_on_Hf": 0.11}, "Nb": {"effective_coordination_number": 4.1, "oxygen_bond_angstrom": 1.892, "share_of_its_oxygens_on_Si": 0.11, "share_of_its_oxygens_on_Hf": 0.67}}, "Si_O_Si_bridges": 45, "oxygens_on_one_Si": 6, "O_O_bonds": 0}, "structure_from_the_learned_potentials": {"cell_angstrom": [10.5, 10.5, 28.0], "elements": "O O O O O Si Si O O O O O O O Si O O Si O O O Si Si Si Si O O Si O O O Si O Si O O O O O O O Si O O O Si O Si O O Si Si O O Si O Si O O Si Si O O O Si O Si O O Si O Si Hf Hf Hf Hf Hf O O O O Hf O O Hf O Hf Hf Hf O O O O Hf O Hf O O O O O O O O O O O O O O O Hf Hf O Hf O Hf O O O Hf O Hf O O O O Hf O Hf O Hf Hf Hf O O O O O O O O O Hf O Nb O O O O Ca O Ca O Nb", "tags": "11101111001111100001111010001011000001101101100001000001001011000110000121212121212221212211122211122221221121121221221211112211111121221221221111111111111", "positions_angstrom": [[5.33, 10.191, 11.175], [2.053, 7.846, 10.51], [2.216, 4.69, 10.087], [6.349, 4.383, 5.836], [6.791, 9.032, 9.29], [2.743, 7.393, 11.915], [1.801, 4.632, 11.64], [4.205, 6.93, 11.379], [3.03, 7.819, 6.188], [0.044, 4.913, 8.566], [10.346, 10.493, 10.379], [8.235, 4.17, 11.813], [7.914, 9.992, 11.522], [5.873, 5.048, 11.627], [4.053, 0.651, 11.046], [4.617, 9.996, 6.356], [5.6, 1.878, 5.842], [1.66, 4.864, 8.623], [2.139, 3.711, 7.59], [2.534, 8.544, 12.99], [6.553, 7.794, 11.618], [6.713, 3.661, 11.519], [2.468, 8.979, 9.478], [7.954, 4.515, 6.1], [5.717, 6.528, 10.991], [3.749, 8.804, 8.537], [10.024, 2.492, 7.522], [2.183, 3.877, 5.969], [6.54, 3.051, 10.004], [4.959, 3.397, 7.915], [10.167, 8.901, 12.555], [9.505, 3.21, 11.499], [3.728, 3.622, 5.54], [8.817, 10.15, 6.236], [9.662, 0.844, 5.504], [1.021, 2.878, 5.374], [1.15, 9.013, 8.535], [6.46, 2.475, 12.59], [6.218, 6.514, 9.42], [2.187, 6.271, 8.027], [0.329, 4.048, 11.858], [3.204, 2.552, 13.325], [5.723, 0.973, 8.315], [9.388, 8.396, 9.922], [2.776, 10.313, 10.426], [6.803, 7.678, 8.387], [1.872, 5.429, 5.561], [10.202, 9.527, 9.019], [5.679, 7.827, 7.218], [3.548, 1.132, 12.53], [5.149, 3.364, 6.288], [10.038, 2.383, 5.894], [9.385, 9.998, 7.737], [8.171, 4.303, 7.716], [5.798, 0.552, 6.733], [4.226, 1.959, 10.129], [9.48, 3.697, 8.464], [8.848, 3.365, 5.354], [9.39, 1.877, 12.41], [4.233, 8.568, 7.023], [6.617, 9.252, 10.894], [9.396, 2.97, 9.897], [7.244, 10.468, 6.353], [8.555, 5.945, 5.584], [9.135, 7.288, 6.303], [2.884, 3.603, 12.184], [5.397, 2.374, 9.086], [8.223, 7.359, 7.662], [0.26, 7.228, 6.48], [1.817, 6.752, 6.516], [8.934, 8.699, 5.501], [9.404, 9.359, 11.269], [1.005, 1.313, 22.21], [5.17, 5.052, 18.577], [3.6, 3.063, 21.125], [7.744, 6.634, 17.361], [8.848, 6.563, 21.102], [9.071, 2.987, 18.927], [2.484, 4.812, 20.829], [3.92, 7.764, 16.846], [7.728, 4.814, 20.817], [2.534, 3.184, 17.531], [4.971, 3.067, 22.598], [7.413, 10.057, 22.635], [6.265, 1.311, 22.221], [1.186, 9.946, 18.789], [3.601, 6.565, 21.122], [8.163, 2.846, 17.098], [8.846, 10.063, 21.101], [2.157, 3.061, 22.646], [9.111, 8.147, 16.792], [6.312, 3.39, 17.98], [6.393, 6.612, 18.857], [6.265, 4.813, 22.218], [10.215, 3.063, 22.577], [1.01, 4.81, 22.212], [6.636, 8.593, 17.275], [7.824, 0.128, 14.954], [8.852, 4.804, 17.073], [5.01, 1.319, 20.64], [5.01, 8.313, 20.638], [7.414, 6.563, 22.633], [2.156, 6.563, 22.639], [3.811, 6.548, 19.035], [7.73, 8.312, 20.814], [10.257, 1.316, 20.62], [4.28, 2.124, 16.764], [3.926, 3.115, 19.068], [10.258, 8.317, 20.622], [4.259, 3.247, 14.277], [4.373, 10.152, 18.807], [6.267, 8.31, 22.217], [7.898, 1.754, 13.855], [7.413, 3.064, 22.635], [1.009, 8.314, 22.209], [1.133, 2.995, 18.952], [3.598, 10.066, 21.121], [4.969, 10.066, 22.593], [6.247, 5.494, 16.49], [2.155, 10.064, 22.642], [0.059, 8.306, 18.418], [1.091, 6.505, 18.576], [5.205, 1.472, 18.448], [3.824, 4.772, 17.013], [10.216, 6.564, 22.576], [4.969, 6.565, 22.598], [1.241, 4.589, 16.954], [4.986, 8.246, 18.42], [9.081, 6.568, 18.951], [5.284, 3.742, 15.86], [6.974, 2.847, 15.354], [10.411, 4.796, 18.496], [8.846, 3.064, 21.102], [0.208, 1.096, 18.631], [2.482, 1.315, 20.827], [10.258, 4.811, 20.624], [1.217, 8.168, 16.709], [2.484, 8.317, 20.828], [5.008, 4.818, 20.639], [9.426, 2.637, 15.001], [10.213, 10.069, 22.575], [7.729, 1.312, 20.824], [6.971, 0.995, 17.659], [8.074, 9.97, 16.862], [9.096, 9.984, 18.849], [2.372, 6.654, 16.862], [2.136, 6.317, 15.146], [9.529, 1.15, 16.93], [0.381, 10.381, 14.664], [1.54, 1.523, 16.866], [1.356, 10.443, 12.456], [1.818, 2.148, 14.095], [0.776, 7.98, 14.428], [1.89, 6.069, 12.351], [0.45, 1.531, 15.307]]}, "structure_after_r2SCAN": {"cell_angstrom": [10.5, 10.5, 28.0], "elements": "O O O O O Si Si O O O O O O O Si O O Si O O O Si Si Si Si O O Si O O O Si O Si O O O O O O O Si O O O Si O Si O O Si Si O O Si O Si O O Si Si O O O Si O Si O O Si O Si Hf Hf Hf Hf Hf O O O O Hf O O Hf O Hf Hf Hf O O O O Hf O Hf O O O O O O O O O O O O O O O Hf Hf O Hf O Hf O O O Hf O Hf O O O O Hf O Hf O Hf Hf Hf O O O O O O O O O Hf O Nb O O O O Ca O Ca O Nb", "tags": "11101111001111100001111010001011000001101101100001000001001011000110000121212121212221212211122211122221221121121221221211112211111121221221221111111111111", "positions_angstrom": [[5.346, 10.183, 11.155], [2.074, 7.819, 10.498], [2.235, 4.653, 10.077], [6.349, 4.383, 5.836], [6.808, 9.026, 9.292], [2.755, 7.339, 11.898], [1.842, 4.581, 11.636], [4.204, 6.842, 11.359], [3.03, 7.819, 6.188], [0.044, 4.913, 8.566], [10.345, 10.489, 10.373], [8.304, 4.116, 11.82], [7.931, 9.946, 11.542], [5.958, 5.03, 11.637], [4.065, 0.636, 11.024], [4.617, 9.996, 6.356], [5.6, 1.878, 5.842], [1.66, 4.864, 8.623], [2.139, 3.711, 7.59], [2.584, 8.49, 12.98], [6.533, 7.778, 11.619], [6.772, 3.625, 11.542], [2.466, 8.967, 9.478], [7.954, 4.515, 6.1], [5.733, 6.494, 10.987], [3.749, 8.804, 8.537], [10.024, 2.492, 7.522], [2.183, 3.877, 5.969], [6.548, 3.023, 10.024], [4.959, 3.397, 7.915], [10.218, 8.876, 12.542], [9.549, 3.13, 11.486], [3.728, 3.622, 5.54], [8.817, 10.15, 6.236], [9.662, 0.844, 5.504], [1.021, 2.878, 5.374], [1.15, 9.013, 8.535], [6.533, 2.444, 12.62], [6.229, 6.507, 9.415], [2.187, 6.271, 8.027], [0.409, 3.905, 11.848], [3.268, 2.53, 13.329], [5.723, 0.973, 8.315], [9.406, 8.385, 9.921], [2.782, 10.292, 10.431], [6.803, 7.678, 8.387], [1.872, 5.429, 5.561], [10.202, 9.527, 9.019], [5.679, 7.827, 7.218], [3.584, 1.12, 12.509], [5.149, 3.364, 6.288], [10.038, 2.383, 5.894], [9.385, 9.998, 7.737], [8.171, 4.303, 7.716], [5.798, 0.552, 6.733], [4.216, 1.946, 10.107], [9.48, 3.697, 8.464], [8.848, 3.365, 5.354], [9.423, 1.784, 12.373], [4.233, 8.568, 7.023], [6.628, 9.231, 10.897], [9.408, 2.943, 9.88], [7.244, 10.468, 6.353], [8.555, 5.945, 5.584], [9.135, 7.288, 6.303], [2.985, 3.632, 12.217], [5.403, 2.373, 9.088], [8.223, 7.359, 7.662], [0.26, 7.228, 6.48], [1.817, 6.752, 6.516], [8.934, 8.699, 5.501], [9.431, 9.343, 11.272], [1.204, 1.192, 22.237], [5.341, 4.934, 18.608], [3.798, 2.942, 21.152], [7.908, 6.523, 17.379], [9.047, 6.442, 21.129], [9.246, 2.855, 18.949], [2.682, 4.69, 20.856], [4.085, 7.63, 16.866], [7.927, 4.693, 20.844], [2.699, 3.066, 17.56], [5.169, 2.946, 22.625], [7.611, 9.936, 22.662], [6.463, 1.19, 22.248], [1.345, 9.86, 18.785], [3.799, 6.444, 21.149], [8.294, 2.745, 17.146], [9.045, 9.942, 21.128], [2.356, 2.939, 22.673], [9.275, 8.043, 16.793], [6.461, 3.262, 18.012], [6.573, 6.485, 18.874], [6.464, 4.692, 22.245], [10.413, 2.941, 22.604], [1.208, 4.689, 22.239], [6.799, 8.474, 17.3], [7.952, 0.03, 14.969], [9.038, 4.679, 17.11], [5.208, 1.198, 20.667], [5.209, 8.192, 20.665], [7.612, 6.442, 22.66], [2.354, 6.442, 22.666], [3.996, 6.422, 19.062], [7.928, 8.191, 20.841], [10.456, 1.195, 20.647], [4.439, 1.999, 16.79], [4.094, 2.991, 19.093], [10.456, 8.196, 20.649], [4.345, 3.154, 14.308], [4.543, 10.025, 18.835], [6.465, 8.189, 22.244], [7.984, 1.649, 13.866], [7.612, 2.943, 22.662], [1.208, 8.193, 22.236], [1.308, 2.896, 18.982], [3.797, 9.945, 21.148], [5.168, 9.945, 22.62], [6.437, 5.355, 16.506], [2.353, 9.942, 22.669], [0.227, 8.205, 18.433], [1.269, 6.407, 18.593], [5.363, 1.344, 18.472], [3.992, 4.65, 17.041], [10.414, 6.443, 22.603], [5.168, 6.443, 22.625], [1.429, 4.5, 16.985], [5.147, 8.123, 18.435], [9.259, 6.462, 18.966], [5.424, 3.628, 15.871], [7.101, 2.705, 15.396], [10.59, 4.698, 18.522], [9.045, 2.942, 21.129], [0.355, 1.003, 18.642], [2.68, 1.194, 20.854], [10.456, 4.69, 20.651], [1.379, 8.062, 16.725], [2.683, 8.195, 20.856], [5.206, 4.696, 20.666], [9.54, 2.531, 14.952], [10.412, 9.948, 22.602], [7.927, 1.191, 20.85], [7.13, 0.869, 17.695], [8.222, 9.856, 16.873], [9.269, 9.876, 18.85], [2.52, 6.527, 16.863], [2.262, 6.227, 15.142], [9.665, 1.063, 16.932], [0.514, 10.296, 14.665], [1.664, 1.451, 16.865], [1.407, 10.399, 12.474], [1.883, 2.114, 14.085], [0.876, 7.913, 14.466], [1.861, 6.036, 12.325], [0.55, 1.446, 15.318]]}, "run_times": ["melt and quench of 2 cells with the learned potential PET-MAD, 64 runs (155 atoms): 2,238 to 5,243 s each on 4 vCPUs (AMD EPYC, Intel Xeon).", "r²SCAN relaxation, 128 runs (155 atoms): 98 to 640 s each on 16 vCPUs (AMD EPYC, Intel Xeon).", "HSE06 single point, 4 runs (155 atoms): 400 to 647 s each on 16 vCPUs (AMD EPYC)."]}